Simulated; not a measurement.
{"formula": "MgFeSiO4", "space_group": "Pnma", "property": "refractive index and optical absorption", "method": {"name": "r²SCAN+U by independent particles, moved to HSE06's gap, without excitons, local fields, phonons or spin–orbit coupling", "program": "dft", "known_error": "We have no test on magnets, and in our tests on 54 other crystals with direct gaps over 1.2 eV, it missed the refractive index measured below the gap by 3% on average."}, "notes": ["In a magnet one shift for all transitions is crude, and those within an ion's own shell, which colour many such crystals, are missing.", "The onsets share the error of HSE06's gap. In our tests on 44 magnetic insulators of 3d metals, HSE06 missed the measured gap, mostly an edge of absorption, by 0.7 eV on average, and was usually too wide.", "The remaining notes are on the crystal's structure and ground state.", "In our tests on oxides, the gap in r²SCAN with a U missed measured ones by 0.5 eV on average, and was about as often too wide as too narrow.", "r²SCAN+U can choose the wrong magnetic order, or give one to a crystal that really has none."], "caution": "Some of these results are doubtful; see the notes after them.", "structure": {"cell": {"a": 10.376, "b": 6.074, "c": 4.76}, "sites": [["Mg", "4a", 0, 0, 0], ["Fe", "4c", 0.2212, 0.25, 0.4816], ["Si", "4c", 0.4071, 0.25, 0.9251], ["O", "4c", 0.0501, 0.25, 0.7288], ["O", "4c", 0.4138, 0.25, 0.2637], ["O", "8d", 0.1613, 0.5345, 0.2798]], "relaxed_in": "r²SCAN+U (U = 2.5 eV on Fe)", "starting_structure": "a calculated one from the Materials Project"}, "values": {"refractive_index_at_long_wavelengths": 1.74, "electronic_permittivity": 3.01, "refractive_index_at_589_nm": 1.76, "refractive_index_at_589_nm_by_polarisation": {"along a": 1.75, "along b": 1.76, "along c": 1.76}, "birefringence_at_long_wavelengths": 0.015, "birefringence_at_589_nm": 0.015, "abbe_number": 51, "onset_of_direct_absorption_at_1_per_μm_eV": 5.3, "onset_above_band_gap_eV": 1.76, "onset_of_direct_absorption_at_10_per_μm_eV": 5.98, "direct_absorption_at_589_nm_per_μm": 0, "efficiency_of_an_ideal_solar_cell_0.5_μm_thick_by_direct_absorption_percent": 0.0}, "ground_state": {"method": "r²SCAN+U", "program": "dft", "energy_above_hull_meV_per_atom": 0, "magnetic_order": "antiferromagnetic"}, "notes_on_the_results": {"notes": ["Every transition is moved up by 0.56 eV, which makes the least direct gap 3.58 eV, as in HSE06. The band gap in HSE06 is 3.55 eV, and without phonons nothing is absorbed between the two.", "The transition across r²SCAN+U's least direct gap, at Γ, is forbidden or nearly so: its Kane energy 2|p|²/m is under 0.01 eV. The first transition at that point whose mean Kane energy is 1 eV or more lies 2.49 eV higher.", "Direct absorption that is under 1 per μm, but can still matter in a thick piece, begins at the least direct gap of 3.58 eV.", "Some polarisation reaches 1 per μm at 4.09 eV, but from 4.31 to 5.15 eV none does, and only at 5.45 eV do they all. By axis, it is first reached at 5.38 eV along a, 4.23 eV along b and 4.09 eV along c. In between, the strongest absorption falls back to 0.05 per μm, at 4.40 eV.", "A weaker band lies below the main absorption, and the onset at 1 per μm may be either's."]}, "run_times": {"this_property": ["HSE06 single point with band energies (28 atoms, 30 k-points, bands at 6 k-points, spin-polarised): 2.6 min on 16 vCPUs (Intel Xeon).", "r²SCAN+U single point with independent-particle optics, 2 runs (28 atoms, 126 k-points, spin-polarised): 1.7 min (1 k-point for the optics, 61 empty bands) and 18 min (91 empty bands) on 16 vCPUs (AMD EPYC).", "Together these used 6.0 vCPU-hours."]}}